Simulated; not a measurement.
{"formula": "AlTaO4", "space_group": "I4_1/a", "property": "orbital make-up of the electronic states", "method": {"name": "r²SCAN, with Löwdin's projections of the states", "program": "our DFT code", "known_error": "In our tests on 61 crystals, our DFT code and VASP agreed within 0.05 eV on a centre and 1 point on a share nine times in ten, but another choice of orbitals often changes a share by 10 to 60% of itself, and typically moves a centre by 0.1 eV, or by 0.3 for an early metal's d and 0.7 for a metal's p."}, "notes": ["Our DFT code projects the states on free atoms' orbitals, made orthogonal by Löwdin's method, and our own script averages over energy, so counts and shares are approximate.", "A shell's centre is the mean energy of the middle 80% of its filled states, over all its element's atoms, and its marks are the means around their 10% and 90% points. Its count includes its share of the bonds, so a formally empty shell has one too.", "What a shell has below the lowest energy that is counted, as in the 2s bands of N, O and F, is left out, so its count can be short.", "Energies are from the valence-band top, and states are counted down to −12 eV. A shell may have gaps between its marks, so its centre is a mean and needn't be a level. Weight in a distant band can pull a mark far out, and the centre too.", "The shares of the highest filled and the lowest empty state are means over any states that are degenerate with them. Those within 0.3 eV can differ, since a flatter band nearby can outweigh that state.", "The rest of the states lies in shells that aren't named, such as most elements' outer s, or in no orbital, as between the atoms. Most metals' empty p shells aren't projected on, so their neighbours' counts and shares take in part of that weight.", "These states are calculated without spin–orbit coupling, which would split Ta 5d.", "The remaining notes are on the crystal's structure and ground state.", "In a wide-gap oxide of Ti, V, Nb, Ta, Mo or W, the gap in r²SCAN is typically 0 to 15% below the measured edge of absorption, by our tests."], "values": {"filled_shells": {"Al 3p": {"electrons_per_atom": 0.6, "centre_eV": -3.97, "lower_mark_eV": -5.7, "upper_mark_eV": -1.8}, "Ta 5d": {"electrons_per_atom": 2.2, "centre_eV": -4.01, "lower_mark_eV": -5.9, "upper_mark_eV": -1.5}, "O 2p": {"electrons_per_atom": 5.0, "centre_eV": -2.74, "lower_mark_eV": -5.5, "upper_mark_eV": -0.5}}, "shares_within_0.3_eV_of_the_valence_band_top_percent": {"O 2p": 97, "Ta 5d": 2, "the rest": 1}, "shares_within_0.3_eV_of_the_conduction_band_bottom_percent": {"Ta 5d": 82, "O 2p": 12, "Al 3p": 1, "the rest": 5}, "shares_of_the_highest_filled_state_percent": {"O 2p": 98, "Ta 5d": 1, "the rest": 2}, "shares_of_the_lowest_empty_state_percent": {"Ta 5d": 86, "O 2p": 8, "Al 3p": 2, "the rest": 5}}, "structure": {"origin_choice": 2, "cell": {"a": 4.763, "c": 10.13}, "sites": [["Al", "4a", 0, 0.25, 0.125], ["Ta", "4b", 0, 0.25, 0.625], ["O", "16f", 0.1849, 0.0276, 0.7959]], "relaxed_in": "r²SCAN", "starting_structure": "a calculated one from the Open Quantum Materials Database"}, "ground_state": {"method": "r²SCAN", "program": "our DFT code", "energy_above_hull_meV_per_atom": 58, "magnetic_order": "none"}, "notes_on_the_results": {"notes": ["The remaining notes are on the crystal's structure and ground state.", "The crystal's relaxation began in space group C2/c with 12 atoms in the primitive cell, and ended within 0.03 Å of the higher symmetry of space group I4_1/a.", "The crystal lies 58 meV per atom above another structure of this formula, a measured one (COD 9004254) in space group Pbcn."]}, "run_times": {"this_property": ["Our DFT code, r²SCAN single point with density of states (12 atoms, 6×6×6 k-mesh, 13×13×13 k-mesh for the density of states): 21 s on 16 vCPUs (AMD EPYC)."]}}